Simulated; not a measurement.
{"series": "Scattering at RuAl(100), ending in Al, with adsorbed oxygen", "what_changes": "its amount", "about": "These values are gathered from the members' own records, and the series may have further members that aren't given here. A pair of members is compared in the methods that have both. The methods disagree on it if two put it in opposite orders, each by more than any stated margin, and it's otherwise too close to tell if one is within that margin. Signs are counted likewise. A percentage is null where the mean size is within the margin. Agreement between methods doesn't show that they're right.", "quantities": [{"quantity": "drift_lost", "methods_and_checks": ["Plane-wave PAW DFT in the DFT code gave the probabilities with which the face reflects each Bloch state at the Fermi level of a half-infinite crystal into each other one. Boltzmann's equation then gave what that costs a current along the face, with the crystal's own band velocities and one mean free path for all states. Nothing is fitted. Structures were relaxed in r²SCAN (with rVV10 under a sheet), in cells about 1 nm wide, but for steps and ordered layers. A learned potential first relaxed any defects and roughness, and annealed or melted any cover that was laid at random, which may have ordered. All methods share those structures. Faces and their endings were chosen by their geometry, and not by their energies. drift_lost is 0 for a face that keeps every electron's velocity along it, and 1 for a diffuse one, and it passes 1 where electrons are turned back. One minus it is the specularity that gives a thick film the same resistivity under Fuchs' boundary condition on this crystal's own Fermi surface. That isn't the one that the free-electron formula would fit, nor the share that keeps its wavevector. The added resistivity times the thickness is for one such face on a film that is much thicker than the mean free path, and doesn't depend on that path. Both are means over the current's directions in the face, unless one is named. A point defect's cross-section is the rise in drift_lost over the flat bare face's, times the area for each defect. The atoms are frozen. Left out are roughness on scales beyond the cell, any conduction by surface states or by a covering layer itself, collisions while an electron lingers at the face, and a thin film's own quantised bands. This method missed its lab check. The main method differed from 14 measured rises in resistivity of thin single-crystal films, of 6 elemental metals, by a factor of 1.8 on average (all too low), with a guessed roughness or cover and the other face diffuse. In the one magnet it was over fourfold too low. It differed from 12 measured effects of covering or roughening a face by a factor of 2.0 on average, and on differences between one metal's covers did hardly better than predicting none. Nearly all of those measurements are from one laboratory. No compound has a firm check. Earlier calculations of scattering at faces missed too. For adsorbates in eight small cells, a cutoff of 570 eV, a thicker slab and a denser self-consistent mesh each moved drift_lost by at most 1.5%, four times the summed k-points by at most 3% (but one bare face's by 7%), and a deeper and finer relaxation by at most 6%. Cells 1.5 times as wide moved it by at most 3% for four rough faces and by +13% for an oxidised one, and raised four lone adsorbates' cross-sections by 0 to 23%. A smearing of 0.2 eV can itself change a face's reflections. Quantum wave packets, in tight-binding models fitted to DFT, were run on wide unrelaxed films 4 to 10 nm thick, with a lifetime of 15 fs. Their rise over the bulk's resistivity was the following multiple of this model's for the same finite film: 1.07 to 1.4 for rough Cu(111) and Cu(100), 1.4 to 1.6 for rough Rh(111), 1.6 to 2.4 for rough Mo(100), 0.8 to 0.9 for flat Cu(111), 1.2 to 1.3 for flat Rh(111), and 1.6 to 1.9 for flat Mo(100). On flat Cu(100) they gave a rise of 2 to 4%, where this model gives under 0.5%."], "members": [{"member": "flat and bare", "r²SCAN": 0.014, "PBEsol": 0.013, "LAK": 0.014}, {"member": "one adsorbed O in the cell", "note": "It has one in each 142 Å². Its own record has a doubt.", "r²SCAN": 0.171, "PBEsol": 0.162, "LAK": 0.174}, {"member": "about 8 O atoms on each nm², laid at random and annealed", "note": "Its own record has a doubt."}, {"member": "about 16 O atoms on each nm², laid at random and annealed", "note": "Its own record has a doubt."}]}]}